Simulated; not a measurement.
{"property": "binding of a point defect to a dislocation", "host": "Si", "host_structure": "diamond-cubic", "dislocation": "30° Shockley partial", "burgers_vector": "1/6⟨112⟩, 2.22 Å long", "line": "⟨110⟩", "glide_plane": "{111}", "form": "glide set, with its core atoms paired along the line", "defect": "interstitial Zr", "series": ["Interstitials at the 30° Shockley partial in Si, by defect", "Interstitial Zr at the dislocations of Si, by dislocation", "Interstitial Zr at the 30° Shockley partial in diamond-cubic elements, by host"], "definition": "The defect's energy in the perfect crystal less that at its best place found at the core, each over the same cell without it, so that a positive value means attraction. The defect is defined by the atoms added and removed, and may take any shape. The main value has the Fermi level at the middle of each method's own gap, and on each side the charge that HSE06 makes stable there, among those found. The cores' own bands keep their filling.", "cell": "A periodic cell of 576 atoms, 15.4 Å long along the line, has two straight dislocations of opposite sign, joined by a ribbon of intrinsic stacking fault. Each lies 18 Å from the nearest other, and the cell was strained to cancel its mean stress, except along the line. One dislocation takes the defect.", "method": "Plane-wave PAW DFT in our DFT code, at 0 K, with no vibrations or spin–orbit coupling. Every run has a cutoff of 330 eV (the middle of its fade, and below the program's default for many elements) and Gaussian smearing of 0.01 eV. r²SCAN relaxed the structures, at its own lattice. The values in HSE06 and a dielectric-dependent r²SCAN hybrid (8.5% exact exchange, which is 1/ε∞ in r²SCAN) are single points on those. Each supercell's energy follows our DFT code's search for lower electronic states, magnetic ones included. The reference is a perfect supercell of 576 atoms with the same length along the line. Forces are under 0.02 eV/Å, at the k-point (¼, ¼, ¼). Charged cells have Kumagai and Oba's correction, with r²SCAN's static permittivity (a mean of 11.7), and the two cells are aligned by the potential at the atoms farthest from the cores. A charge counts only where our own test finds its carriers bound to the defect, and not spread through the cell or along a core. A carrier that only a hybrid's own relaxation would trap is missed.", "search": "At the core the learned potential PET-MAD made 96 relaxations, from unlike hollows and other places and from random leaps. At each charge of the main search another learned potential relaxed 76 starts. In 216 more in all, the interstitial had changed places with a near atom. DFT relaxed 21 structures: the lowest of those, and at other charges its own lowest. The perfect crystal was searched likewise, with 6 in DFT.", "known_errors": "This kind of calculation missed its small check against measurements. In Si, r²SCAN binds neutral O 44% and neutral B 90% more strongly than measured, and neutral Au 53% more weakly, though measurements average over sites. A weaker check of sites, mostly against images of nitride alloys, passed with 9 of 10: in eight cases in GaN, AlN and diamond (four from one experiment) r²SCAN puts the solute on the observed side of the core, as its size alone would, and in GaN it picks the dislocation that gathers more Al, but not the one that gathers more Mg. Binding energies in other hosts, and the charge levels, are unchecked. In 15 repeats, a cell with 1.8 times the atoms changed r²SCAN's binding by 0.025 eV (3%) on average, and by up to 0.08 eV (20%) for a charged dopant in GaAs. In 5, a longer line changed it by 0.016 eV (1%) on average. In 29 random cases, two searches from different seeds, one twice as wide and neither with exchanges of atoms, gave main values within 0.05 eV in 25. For a vacancy and an interstitial in SiC they differed by 0.6 and 0.7 eV (19 and 66%). In 6 cases the energy at some charge differed by over 0.1 eV, so the other charges and the levels are less sure. On 67 bindings in 14 semiconductors, r²SCAN in VASP differed by 0.024 eV (2%) on average, and at most by 0.18 eV (43%), for Cu in InP. That leaves out five in which VASP ended in another spin state, and those in which it gave no value. In 58 tests of r²SCAN, PBEsol and RPBE on small cells, these settings gave forces within 0.5% of those at 600 eV with the default cores.", "charge": {"at_the_core": 1, "in_the_perfect_crystal": 1}, "binding_energy_eV": {"r²SCAN": 0.79, "HSE06": 0.71, "dielectric-dependent r²SCAN hybrid": 0.76}, "agreement": "All find attraction. They span 0.08 eV, or 11% of their mean size.", "by_charge": {"+3": {"r²SCAN at the core": "not calculated", "r²SCAN in the perfect crystal": "10 Si at 2.51–2.87 Å, 1.0 μB, and metastable, as freeing carriers to a band gains 0.21 eV"}, "+2": {"r²SCAN at the core": "9 Si at 2.58–3.02 Å, 0.0 μB", "r²SCAN in the perfect crystal": "10 Si at 2.48–2.88 Å, 0.0 μB, and metastable, as freeing carriers to a band gains 0.08 eV"}, "+1": {"r²SCAN at the core": "9 Si at 2.58–3.01 Å, 1.0 μB", "r²SCAN in the perfect crystal": "10 Si at 2.52–2.81 Å, 3.0 μB", "binding_eV": {"r²SCAN": 0.79, "HSE06": 0.71}}, "0": {"r²SCAN at the core": "9 Si at 2.53–3.00 Å, 0.0 μB", "r²SCAN in the perfect crystal": "10 Si at 2.49–2.88 Å, 0.0 μB", "binding_eV": {"r²SCAN": 0.99, "HSE06": 0.95}}, "−1": {"r²SCAN at the core": "9 Si at 2.54–3.01 Å, 1.0 μB, but not stable while the clean core is neutral, so the core itself may hold these carriers", "r²SCAN in the perfect crystal": "10 Si at 2.49–2.83 Å, 1.0 μB"}, "−2": {"r²SCAN at the core": "leaves electrons in a band", "r²SCAN in the perfect crystal": "10 Si at 2.50–2.81 Å, 0.0 μB, and metastable, as freeing carriers to a band gains 0.16 eV"}}, "charge_levels": {"about": "Transitions between the charges that count, in eV above the perfect crystal's valence edge, so with no shallow, hydrogen-like ones. HSE06 has only the charges that r²SCAN makes stable in or near its gap, at the core or in the crystal. The core's are given only within the window in which the clean core stays neutral, as judged by the clean array's bands and by opening a bond to trap two carriers.", "r²SCAN": {"crystal's_gap": 0.77, "in_the_perfect_crystal": {"+1/0": 0.64, "0/−1": 0.7}, "window": [0.14, 0.73], "at_the_core": {"+1/0": 0.44}, "binding_eV_with_the_Fermi_level_at_the_window's_ends": [0.79, 0.96]}, "HSE06": {"crystal's_gap": 1.15, "in_the_perfect_crystal": {"+3/+2": 0.01, "+2/+1": 0.16, "+1/0": 0.95, "0/−1": 1.07}, "window": [0.16, 1.11], "at_the_core": {"+2/+1": 0.31, "+1/0": 0.71}, "binding_eV_with_the_Fermi_level_at_the_window's_ends": [0.86, 0.92]}}, "by_place": {"about": "r²SCAN's binding at each unlike place that it relaxed, with the charge +1 there and in the perfect crystal.", "columns": ["x from the core's middle (Å)", "y", "the clean site's volume (% over the crystal's)", "nearest atoms", "binding (eV)"], "rows": [[-0.5, -0.8, 4.4, "9 Si at 2.58–3.01 Å, with 1 μB, for 3 in the crystal", 0.79], [0.5, -1.5, 3.8, "9 Si at 2.48–3.08 Å, with 1 μB, for 3 in the crystal", 0.67], [0.1, 0.9, 3.6, "10 Si at 2.61–3.25 Å, with 1 μB, for 3 in the crystal", 0.56], [0.3, -1.7, 4.2, "10 Si at 2.54–3.07 Å, with 1 μB, for 3 in the crystal", 0.47], [-0.8, 1.3, 0.4, "9 Si at 2.53–2.98 Å, with 1 μB, for 3 in the crystal", 0.37], [0.6, -4.0, 3.0, "10 Si at 2.46–3.00 Å, with 1 μB, for 3 in the crystal", 0.27]]}, "structures_in_r²SCAN": {"about": "Of the main states. Atoms are given in Å from the guest, with z along the line, and at the core y normal to {111}. The crystal's nearest neighbours are 2.36 Å apart. An interstitial's clean site is the six nearest atoms of the clean cell. A Löwdin charge depends on its basis, and suits only a comparison of the two places.", "clean_core": {"period_ang": 7.7, "in_7.70_ang_of_line": {"rings_of_3_4_5_or_7_atoms": {"5": 3}, "atoms_without_their_four_usual_neighbours": {}}, "shortest_and_longest_bonds_ang": {"Si–Si": [2.31, 2.46]}, "least_and_greatest_bond_angle_deg": [90, 126]}, "at_the_core": {"ang_from_the_core's_middle": 0.9, "side": "away from the extra half-plane (stretched)", "clean_site's_Voronoi_volume_percent_over_the_crystal's": 4.4, "electron's_potential_energy_at_the_clean_site_over_the_far_atoms'_eV": -0.09, "nearest_atoms": "9 Si at 2.58–3.01 Å", "host_atoms_that_moved_over_0.3_bonds": 0, "Lowdin_charge_e": 0.4, "moment_added_to_the_cell_muB": 1.0, "guest's_Hirshfeld_moment_muB": 0.37, "charge_correction_eV": 0.07, "atoms": ["Zr 0.00 0.00 0.00", "Si -1.76 0.64 1.77", "Si -0.05 -2.57 0.22", "Si 0.46 1.57 2.12", "Si 2.48 0.63 0.88", "Si -1.40 0.61 -2.28", "Si -1.31 -1.76 -1.90", "Si 2.28 -1.75 0.54", "Si -1.25 -1.71 2.08", "Si -2.63 1.44 -0.30", "Si 0.59 1.57 -3.25", "Si 2.65 0.56 -2.96", "Si 3.69 1.38 -1.00", "Si 0.52 3.82 1.42"]}, "in_the_perfect_crystal": {"nearest_atoms": "10 Si at 2.52–2.81 Å", "host_atoms_that_moved_over_0.3_bonds": 0, "Lowdin_charge_e": 0.15, "moment_added_to_the_cell_muB": 3.0, "guest's_Hirshfeld_moment_muB": 0.88, "charge_correction_eV": 0.07, "atoms": ["Zr 0.00 0.00 0.00", "Si 1.19 -0.84 -2.06", "Si 1.19 -0.84 2.06", "Si 0.00 2.53 0.00", "Si -2.38 -0.84 0.00", "Si 1.15 1.62 -1.99", "Si 1.15 1.62 1.99", "Si -1.15 -1.63 -1.99", "Si -2.30 1.62 0.00", "Si -1.15 -1.63 1.99", "Si 2.30 -1.63 0.00"]}}, "run_times": ["r²SCAN relaxation of the host alone in the dipole's cell, with a search for lower electronic states, in our DFT code (576 atoms): 293 s on 32 vCPUs (AMD EPYC).", "a search of a defect's sites and shapes, with the learned potential PET-MAD, 2 runs (576 atoms): 297 to 395 s each on 16 vCPUs (AMD EPYC).", "r²SCAN relaxation of the defect in the dipole's cell, with a search for lower electronic states, in our DFT code, 21 runs (577 atoms): 47 to 73 s each on one H100.", "relaxations with a learned potential, and not DFT, 21 runs (577 atoms): 6 to 28 s each on one shared H100.", "HSE06 single point of the defect in the dipole's cell, with a search for lower electronic states, in our DFT code, 4 runs (577 atoms): 67 to 123 s each on one H100.", "HSE06 single point of the host alone in the dipole's cell, with a search for lower electronic states, in our DFT code (576 atoms): 46 s on one H100.", "r²SCAN relaxation of carriers that the clean core traps, in the dipole's cell, with a search for lower electronic states, in our DFT code, 2 runs (576 atoms): 335 to 360 s each on 32 vCPUs (AMD EPYC).", "dielectric-dependent r²SCAN hybrid single point of the defect in the dipole's cell, with a search for lower electronic states, in our DFT code (577 atoms): 118 s on one H100.", "dielectric-dependent r²SCAN hybrid single point of the host alone in the dipole's cell, with a search for lower electronic states, in our DFT code (576 atoms): 57 s on one H200.", "r²SCAN relaxation of the host alone in the perfect supercell, with a search for lower electronic states, in our DFT code (576 atoms): 321 s on 32 vCPUs (AMD EPYC).", "r²SCAN relaxation of the defect in the perfect supercell, with a search for lower electronic states, in our DFT code, 6 runs (577 atoms): 50 to 135 s each on one H100.", "HSE06 single point of the defect in the perfect supercell, with a search for lower electronic states, in our DFT code, 6 runs (577 atoms): 56 to 258 s each on one H100.", "HSE06 single point of the host alone in the perfect supercell, with a search for lower electronic states, in our DFT code (576 atoms): 47 s on one H100.", "dielectric-dependent r²SCAN hybrid single point of the defect in the perfect supercell, with a search for lower electronic states, in our DFT code (577 atoms): 116 s on one H100.", "dielectric-dependent r²SCAN hybrid single point of the host alone in the perfect supercell, with a search for lower electronic states, in our DFT code (576 atoms): 56 s on one H200."]}